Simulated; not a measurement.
{"material": "amorphous SiO₂/largely crystalline HfO₂ with an oxide layer of 75% Ge and 25% Ta", "family": "dipole layers between amorphous silica and largely crystalline hafnia", "design": {"dopant": "Ta", "codopant": "Ge", "share": 75}, "added_cations_1e14_per_cm2": {"Ge": 5.44, "Ta": 1.81}, "method": "Learned potentials made this structure. NEP89 quenched the two films, and PET-MAD relaxed them, and then, with every mass set to 25 u, melted the middle of the stack at 5000 K, held it at 3200 K for 4.5 ps, cooled it to 1400 K in 9 ps and then to 100 K, and relaxed it. r²SCAN at 500 eV (PAW, Γ point, dipole correction) then relaxed it for up to 12 steps, towards 0.12 eV/Å. Atoms tagged 0 stayed where the potentials put them, and those tagged 2 moved as one body. The undoped stacks' and crystalline oxides' values were calculated beforehand in the DFT code, with the same PAW files. A threshold shift is the vacuum step of a blank, which is the same stack with a layer of HfO₂, less this stack's.", "check_against_measurements": "This method missed its check: for six elements, differences between mean shifts were 0.32 V off, where 0.25 was allowed and predicting no change gives 0.44. That supports a large change's direction, and not its size. The other quantities are unchecked. No measured shift was compared for Ge.", "limits": "There is no silicon channel, gate metal or fixed charge, and the layer was put at the interface by hand. The potentials have no explicit long-range electrostatics. PET-MAD's energies favour large dipoles more than r²SCAN's do, so it probably exaggerates differences between layers. The slab's free faces can set its gap. The melt's height is fixed by an assumed volume for each oxide, which the added thickness mostly repeats.", "note": "This is one small glass. Its step scatters from glass to glass by 0.6 to 1.2 V, depending on the layer, so only the mean of many is a prediction. A state's shares are as the DFT code divides it among the atoms, and another division would give other shares.", "zero_of_the_shifts": "The blank only adds HfO₂ to HfO₂, which should shift nothing, yet its vacuum step lies 0.26 ± 0.05 V from that of the stack with no layer, for an unknown cause. So the zero of these shifts is unsure by about that much, and those from the blank were mostly more negative than the measured ones. This layer's mean shift is negative from the blank and positive from the stack with no layer, so the calculation doesn't show which way it moves a threshold.", "threshold_shift_of_all_cells_V": {"mean": -0.209, "standard_error": 0.072, "cells": 126, "mean_from_the_stack_with_no_layer": 0.06}, "r2SCAN": {"vacuum_step_hafnia_less_silica_eV": -1.053, "slab_gap_eV": 4.339, "highest_filled_state_shares": {"O": 0.95, "Si": 0.0, "Hf": 0.05, "Ge": 0.0, "Ta": 0.0}, "lowest_empty_state_shares": {"O": 0.45, "Si": 0.01, "Hf": 0.1, "Ge": 0.09, "Ta": 0.35}, "threshold_shift_V": -0.448, "largest_force_left_eV_per_angstrom": 0.093, "dopants": {"Ge": {"effective_coordination_number": 3.97, "oxygen_bond_angstrom": 1.746, "share_of_its_oxygens_on_Si": 0.38, "share_of_its_oxygens_on_Hf": 0.24}, "Ta": {"effective_coordination_number": 5.31, "oxygen_bond_angstrom": 1.953, "share_of_its_oxygens_on_Si": 0.18, "share_of_its_oxygens_on_Hf": 0.36}}, "Si_O_Si_bridges": 43, "oxygens_on_one_Si": 10, "O_O_bonds": 0}, "structure_from_the_learned_potentials": {"cell_angstrom": [10.5, 10.5, 29.0], "elements": "O Si O O O O Si O O O Si O O O Si O O Si O Si O Si O O O Si O Si Si O Si Si O O O O Si O O O O O Si O O O O O Si Si Si Si O O O O O O O O Si O O Si Si Si O O Si O Si O O Hf O Hf Hf Hf Hf O Hf O Hf Hf O O Hf O Hf O Hf O Hf O O Hf O O O Hf O Hf O O O O O O O O O O Hf O O O O O O O O O O O Hf Hf Hf O Hf O O Hf O O O O Hf O Hf O Hf O O O O Ge O O O Ge O Ta O O O O O O O O Ge Ge Ge O O O Ge O Ta", "tags": "0101000010011010010001010111010000100011110111101101010110111110100100111122112212211212121122221111122122211221212221111222122111121211122221211111111111111111111111111", "positions_angstrom": [[2.121, 7.28, 5.124], [7.037, 9.485, 9.452], [10.264, 1.556, 7.859], [5.089, 3.098, 11.997], [2.691, 8.242, 7.614], [8.355, 8.876, 6.679], [4.831, 10.38, 6.008], [0.05, 10.174, 5.899], [8.528, 9.559, 12.569], [6.27, 8.581, 8.247], [0.687, 0.964, 6.636], [2.715, 9.228, 11.254], [1.2, 3.001, 9.995], [10.127, 7.461, 5.496], [1.525, 8.131, 11.203], [0.096, 8.623, 7.911], [5.405, 4.219, 6.274], [5.205, 5.564, 10.073], [1.073, 3.748, 7.464], [0.381, 2.865, 8.619], [3.674, 9.359, 5.43], [8.391, 1.7, 9.891], [3.021, 3.514, 5.601], [8.495, 8.88, 9.919], [0.8, 4.905, 5.14], [3.828, 4.127, 12.062], [4.167, 5.112, 13.306], [2.859, 0.343, 11.293], [0.868, 6.426, 5.708], [3.841, 4.886, 10.627], [1.425, 3.586, 5.889], [3.498, 0.993, 8.231], [4.831, 1.484, 5.534], [4.603, 10.494, 7.601], [6.25, 9.261, 10.877], [6.742, 6.724, 6.517], [9.913, 8.779, 6.449], [4.023, 2.496, 7.833], [3.358, 0.818, 9.813], [2.432, 3.398, 12.261], [9.436, 0.716, 10.665], [9.08, 5.357, 14.01], [6.857, 8.356, 6.761], [5.222, 7.01, 10.757], [1.596, 7.079, 12.431], [9.246, 2.986, 9.295], [6.518, 4.744, 10.536], [1.055, 6.288, 7.327], [5.275, 9.317, 14.387], [7.562, 5.755, 13.558], [1.317, 7.613, 8.217], [9.277, 9.668, 11.123], [0.813, 2.128, 5.486], [0.175, 8.959, 11.328], [2.126, 0.716, 7.378], [3.927, 0.758, 12.434], [1.456, 1.073, 11.651], [6.137, 9.443, 5.765], [7.373, 0.582, 9.109], [1.516, 7.328, 9.788], [6.023, 7.921, 11.809], [7.396, 2.316, 11.015], [3.238, 7.328, 14.794], [5.452, 5.758, 6.888], [6.586, 3.544, 11.6], [3.242, 7.932, 6.096], [4.287, 6.706, 6.281], [7.219, 6.949, 12.488], [4.372, 2.923, 6.29], [5.309, 5.519, 8.494], [1.119, 2.675, 11.629], [8.366, 7.601, 16.327], [4.253, 2.022, 19.463], [5.909, 3.185, 16.207], [2.636, 3.37, 21.854], [4.386, 4.785, 22.34], [4.331, 5.73, 18.364], [9.672, 3.398, 19.625], [4.386, 10.032, 22.354], [6.14, 5.897, 22.06], [6.314, 8.197, 19.749], [9.635, 3.367, 21.858], [0.886, 4.782, 22.34], [2.694, 8.387, 19.71], [2.728, 7.037, 18.132], [2.636, 0.645, 22.058], [9.646, 8.312, 19.745], [4.385, 8.658, 23.826], [0.71, 0.54, 18.53], [7.882, 3.409, 23.813], [4.485, 0.32, 18.469], [7.882, 4.294, 20.192], [9.637, 2.116, 23.442], [2.635, 8.619, 21.87], [4.382, 3.413, 23.811], [0.887, 10.03, 22.354], [4.657, 2.43, 14.86], [7.933, 9.74, 20.193], [0.968, 2.033, 19.882], [0.989, 5.867, 18.538], [0.924, 7.208, 20.072], [7.888, 4.782, 22.344], [0.886, 6.217, 23.871], [8.02, 7.211, 19.721], [4.387, 0.974, 23.87], [6.133, 3.372, 21.856], [6.134, 8.62, 21.87], [9.959, 4.657, 18.174], [9.434, 1.736, 18.399], [0.887, 0.972, 23.872], [0.889, 3.411, 23.811], [2.041, 1.526, 14.404], [2.636, 7.364, 23.45], [4.376, 4.552, 20.178], [7.892, 6.216, 23.874], [9.636, 0.639, 22.063], [6.138, 0.645, 22.06], [0.914, 4.554, 20.242], [0.04, 7.59, 17.737], [1.916, 1.92, 17.429], [0.831, 9.76, 20.139], [9.637, 5.895, 22.056], [9.634, 8.616, 21.869], [4.386, 6.218, 23.87], [6.132, 3.323, 19.788], [7.885, 10.03, 22.356], [6.136, 2.12, 23.441], [10.422, 2.789, 15.423], [2.589, 3.202, 19.743], [1.694, 5.366, 14.769], [4.397, 9.788, 20.206], [2.637, 2.121, 23.44], [5.989, 6.882, 17.781], [2.635, 5.897, 22.055], [9.418, 9.708, 18.152], [4.507, 7.223, 19.86], [7.741, 0.505, 18.46], [7.886, 0.971, 23.876], [9.638, 7.363, 23.45], [0.886, 8.658, 23.826], [6.138, 7.366, 23.451], [5.795, 8.519, 15.665], [7.882, 8.657, 23.827], [6.642, 5.962, 14.91], [8.509, 1.687, 13.55], [6.697, 7.163, 16.214], [3.96, 10.118, 14.909], [6.056, 1.484, 17.345], [2.586, 4.536, 18.267], [3.73, 1.174, 14.123], [5.138, 8.394, 13.068], [9.854, 8.764, 16.326], [7.199, 1.704, 19.837], [7.283, 4.224, 12.925], [7.702, 3.332, 15.466], [6.152, 9.622, 18.3], [10.37, 3.183, 12.519], [8.667, 10.055, 15.434], [6.307, 0.031, 14.02], [5.838, 4.17, 18.008], [1.155, 1.617, 15.877], [1.583, 7.057, 14.178], [8.034, 0.074, 13.898], [0.369, 8.072, 14.888], [4.409, 4.976, 16.205], [2.68, 9.949, 18.318], [3.496, 5.551, 14.861], [0.559, 0.006, 16.427], [9.177, 3.352, 14.149]]}, "structure_after_r2SCAN": {"cell_angstrom": [10.5, 10.5, 29.0], "elements": "O Si O O O O Si O O O Si O O O Si O O Si O Si O Si O O O Si O Si Si O Si Si O O O O Si O O O O O Si O O O O O Si Si Si Si O O O O O O O O Si O O Si Si Si O O Si O Si O O Hf O Hf Hf Hf Hf O Hf O Hf Hf O O Hf O Hf O Hf O Hf O O Hf O O O Hf O Hf O O O O O O O O O O Hf O O O O O O O O O O O Hf Hf Hf O Hf O O Hf O O O O Hf O Hf O Hf O O O O Ge O O O Ge O Ta O O O O O O O O Ge Ge Ge O O O Ge O Ta", "tags": "0101000010011010010001010111010000100011110111101101010110111110100100111122112212211212121122221111122122211221212221111222122111121211122221211111111111111111111111111", "positions_angstrom": [[2.121, 7.28, 5.124], [7.082, 9.48, 9.423], [10.264, 1.556, 7.859], [5.151, 3.057, 11.936], [2.691, 8.242, 7.614], [8.355, 8.876, 6.679], [4.831, 10.38, 6.008], [0.05, 10.174, 5.899], [8.607, 9.542, 12.579], [6.27, 8.581, 8.247], [0.687, 0.964, 6.636], [2.759, 9.17, 11.198], [1.274, 2.937, 9.945], [10.127, 7.461, 5.496], [1.566, 8.079, 11.168], [0.096, 8.623, 7.911], [5.405, 4.219, 6.274], [5.231, 5.558, 10.062], [1.073, 3.748, 7.464], [0.381, 2.865, 8.619], [3.674, 9.359, 5.43], [8.448, 1.666, 9.861], [3.021, 3.514, 5.601], [8.525, 8.856, 9.913], [0.8, 4.905, 5.14], [3.892, 4.086, 12.001], [4.25, 5.097, 13.21], [2.919, 0.279, 11.261], [0.868, 6.426, 5.708], [3.873, 4.857, 10.58], [1.425, 3.586, 5.889], [3.498, 0.993, 8.231], [4.831, 1.484, 5.534], [4.603, 10.494, 7.601], [6.286, 9.274, 10.838], [6.742, 6.724, 6.517], [9.913, 8.779, 6.449], [4.023, 2.496, 7.833], [3.405, 0.803, 9.803], [2.514, 3.338, 12.21], [9.486, 0.679, 10.641], [9.22, 5.361, 13.823], [6.857, 8.356, 6.761], [5.245, 7.004, 10.738], [1.698, 6.98, 12.34], [9.288, 2.99, 9.312], [6.548, 4.726, 10.487], [1.055, 6.288, 7.327], [5.39, 9.315, 14.332], [7.696, 5.748, 13.391], [1.317, 7.613, 8.217], [9.326, 9.632, 11.115], [0.813, 2.128, 5.486], [0.216, 8.905, 11.324], [2.126, 0.716, 7.378], [4.034, 0.667, 12.361], [1.52, 1.012, 11.625], [6.137, 9.443, 5.765], [7.445, 0.561, 9.049], [1.52, 7.277, 9.765], [6.091, 7.921, 11.747], [7.429, 2.27, 10.961], [3.368, 7.326, 14.677], [5.452, 5.758, 6.888], [6.641, 3.514, 11.534], [3.242, 7.932, 6.096], [4.287, 6.706, 6.281], [7.327, 6.948, 12.339], [4.372, 2.923, 6.29], [5.309, 5.519, 8.494], [1.213, 2.614, 11.568], [8.551, 7.578, 16.067], [4.496, 1.915, 19.19], [6.086, 3.159, 16.037], [2.894, 3.243, 21.589], [4.645, 4.658, 22.075], [4.574, 5.65, 18.182], [9.919, 3.294, 19.354], [4.644, 9.905, 22.088], [6.399, 5.77, 21.795], [6.559, 8.114, 19.495], [9.893, 3.24, 21.593], [1.144, 4.655, 22.075], [2.933, 8.283, 19.454], [2.978, 6.956, 17.881], [2.894, 0.518, 21.792], [9.886, 8.181, 19.514], [4.643, 8.531, 23.56], [0.976, 0.434, 18.331], [8.141, 3.282, 23.548], [4.73, 0.219, 18.193], [8.135, 4.175, 19.926], [9.895, 1.989, 23.177], [2.894, 8.491, 21.605], [4.641, 3.286, 23.546], [1.146, 9.903, 22.088], [4.78, 2.432, 14.724], [8.181, 9.629, 19.929], [1.222, 1.909, 19.672], [1.234, 5.757, 18.248], [1.162, 7.082, 19.792], [8.146, 4.655, 22.078], [1.144, 6.089, 23.606], [8.261, 7.103, 19.484], [4.645, 0.846, 23.605], [6.392, 3.245, 21.591], [6.392, 8.493, 21.605], [10.217, 4.535, 17.889], [9.708, 1.636, 18.138], [1.145, 0.845, 23.607], [1.147, 3.284, 23.546], [2.181, 1.529, 14.249], [2.895, 7.236, 23.184], [4.617, 4.427, 19.94], [8.15, 6.089, 23.609], [9.894, 0.512, 21.797], [6.397, 0.518, 21.795], [1.162, 4.441, 19.962], [0.259, 7.49, 17.452], [2.16, 1.859, 17.238], [1.098, 9.628, 19.903], [9.896, 5.768, 21.791], [9.893, 8.489, 21.604], [4.645, 6.09, 23.604], [6.385, 3.19, 19.541], [8.143, 9.903, 22.09], [6.395, 1.993, 23.176], [10.582, 2.779, 15.297], [2.831, 3.09, 19.474], [1.823, 5.366, 14.754], [4.661, 9.684, 19.929], [2.896, 1.994, 23.174], [6.242, 6.814, 17.617], [2.893, 5.77, 21.79], [9.698, 9.613, 17.969], [4.739, 7.13, 19.656], [8.005, 0.406, 18.167], [8.145, 0.844, 23.61], [9.896, 7.236, 23.184], [1.145, 8.531, 23.56], [6.396, 7.238, 23.186], [5.92, 8.481, 15.577], [8.14, 8.53, 23.562], [6.778, 5.961, 14.732], [8.629, 1.684, 13.479], [6.883, 7.133, 16.039], [4.099, 10.135, 14.891], [6.286, 1.436, 17.104], [2.843, 4.448, 18.017], [3.867, 1.155, 14.026], [5.239, 8.388, 13.023], [10.04, 8.737, 16.145], [7.477, 1.591, 19.556], [7.385, 4.204, 12.821], [7.879, 3.373, 15.354], [6.413, 9.546, 18.045], [10.455, 3.164, 12.401], [8.74, 10.128, 15.473], [6.413, 0.036, 13.964], [6.076, 4.125, 17.809], [1.314, 1.603, 15.724], [1.718, 7.028, 14.078], [8.142, 0.093, 13.893], [0.512, 8.124, 14.646], [4.624, 4.977, 16.046], [2.913, 9.86, 18.071], [3.634, 5.556, 14.772], [0.757, -0.03, 16.204], [9.329, 3.359, 14.039]]}, "run_times": ["melt and quench of 2 cells with the learned potential PET-MAD, 64 runs (169 atoms): 2,138 to 6,758 s each on 4 vCPUs (AMD EPYC, Intel Xeon).", "r²SCAN relaxation, 127 runs (169 atoms): 109 to 902 s each on 16 vCPUs (AMD EPYC, Intel Xeon).", "HSE06 single point, 4 runs (169 atoms): 449 to 876 s each on 16 vCPUs (AMD EPYC, Intel Xeon)."]}